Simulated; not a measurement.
{"formula": "Rb2Fe2I7", "space_group": "Cm", "property": "relaxed structure and formation energy", "method": {"name": "r²SCAN+U+rVV10 (U = 2.5 eV on Fe)", "program": "our DFT code", "known_error": "On oxides and halides with a U in our tests, it missed measured formation enthalpies by 0.03 eV per atom and volumes by 2% on average. Its competing phases and elements may have used any of our builds. Put on one zero, their energies agreed within 0.13 meV per atom in nine of ten, but about one magnetic run in fifty ended in another state."}, "notes": ["A learned potential took the relaxation's first steps, and DFT finished it. No distortion of lower symmetry was looked for, except any that an order of spins or orbitals brings, so the crystal may be unstable against one.", "The values with spin–orbit coupling rest on a further run, with no atom moved and the spins started along c. All the others leave it out. In our tests on six compounds, our DFT code and VASP differed by 0.01 eV per atom on average in the coupling's effect on the formation energy.", "The hull is built from a list of measured and predicted phases of these elements, in the same method. Most of those were relaxed by a learned potential and then loosely by DFT, which in a few left the potential's cell as it was.", "The energies of the metals with a U, and of O₂, F₂ and Cl₂, each have a shift that is fitted to measured formation enthalpies.", "A label such as Fe1 counts that element's sites, in the structure's order.", "The formation energy is relative to bcc Rb, Fe's fitted energy and solid I₂.", "Our list of phases has no other structure of this formula, so none was compared.", "Its gap is called direct or indirect in the zone of the magnetic cell, which is twice as large as the crystal's primitive cell and folds its bands.", "In our tests on five chlorides and bromides, the gap in r²SCAN with a U was up to 1.5 eV too narrow.", "With spin–orbit coupling a gap in r²SCAN+U+rVV10 is usually too narrow, so it needn't be nearer the real one than the gap without.", "r²SCAN+U+rVV10 can choose the wrong magnetic order, or give one to a crystal that really has none.", "With a U, an order of the d orbitals can distort a crystal far more than it really does."], "caution": "Some of these results are doubtful; see the notes after them.", "structure": {"cell": {"a": 12.296, "b": 12.911, "c": 7.056, "beta": 116.75}, "sites": [["Rb", "4b", 0, 0.2187, 0], ["Fe", "2a", 0.2025, 0, 0.8171], ["Fe", "2a", 0.7274, 0, 0.0491], ["I", "2a", 0.2273, 0, 0.1992], ["I", "2a", 0.492, 0, 0.8684], ["I", "2a", 0.7919, 0, 0.7511], ["I", "4b", 0.1705, 0.183, 0.6528], ["I", "4b", 0.3055, 0.3361, 0.2728]], "relaxed_in": "r²SCAN+U+rVV10 (U = 2.5 eV on Fe)", "before_relaxation": {"source": "a calculated one from the Alexandria database", "space_group": "C2/m", "cell": {"a": 11.517, "b": 14.183, "c": 7.393, "beta": 98.95}, "sites": [["Rb", "4g", 0, 0.2913, 0], ["Fe", "4i", 0.2184, 0, 0.4307], ["I", "2c", 0, 0, 0.5], ["I", "4i", 0.3577, 0, 0.7372], ["I", "8j", 0.2461, 0.1512, 0.2486]]}}, "values": {"formation_energy_eV_per_atom": -0.795, "energy_above_hull_meV_per_atom": 76, "band_gap_eV": 1.45, "gap_is_direct": false, "least_direct_gap_eV": 1.46, "density_g_per_cm3": 3.89, "volume_Å3_per_atom": 45.47, "magnetic_order": "antiferromagnetic", "kind_of_order_is_decided_in_this_method": true, "net_moment_μB_per_formula_unit": 0.0, "formation_energy_with_spin_orbit_eV_per_atom": -0.782, "band_gap_with_spin_orbit_eV": 1.3, "dimensions_of_bonding": 3, "is_polar": true, "nearest_neighbours_Å": {"Fe–I": 2.56, "Rb–I": 3.68}, "neighbours": {"Rb": "8 I at 3.68 to 4.14 Å [1 more I at 4.64 Å]", "Fe1": "4 I (1 at 2.57, 2 at 2.58 and 1 at 3.41 Å) [FeI₄, with angles of 89, 105, 113 and 132°]", "Fe2": "4 I (3 at 2.56 and 1 at 2.58 Å) [FeI₄ tetrahedron]", "I1, I3 and I5": "1 Fe at 2.56 to 2.57 Å and 2 Rb at 3.68 to 3.77 Å", "I2": "2 Fe at 2.58 and 3.41 Å and 2 Rb at 3.74 Å", "I4": "1 Fe at 2.58 Å and 3 Rb (1 at 3.88, 1 at 3.90 and 1 at 4.14 Å)"}, "lowest_mixture_of_other_formulas": [{"formula": "Rb2FeI4", "space_group": "P2_1", "share_of_atoms": 0.477, "formation_energy_eV_per_atom": -1.173, "structure_is_from": "the Materials Project"}, {"formula": "FeI2", "space_group": "C2/m", "share_of_atoms": 0.341, "formation_energy_eV_per_atom": -0.431, "structure_is_from": "the Materials Project"}, {"formula": "RbI3", "space_group": "Pnma", "share_of_atoms": 0.182, "formation_energy_eV_per_atom": -0.905, "structure_is_from": "the Materials Project"}], "energy_above_that_mixture_meV_per_atom": 76}, "notes_on_the_results": {"notes": ["The crystal's relaxation moved far from the starting structure.", "The crystal's relaxation began in space group C2/m with 11 atoms in the primitive cell, and didn't keep that symmetry.", "Through its 4 I, each Fe shares a corner with 1 Fe (Fe–I–Fe 159°). That count leaves out Rb.", "Occupations of the d shells' natural orbitals, out of 1 for each spin, with U = 2.5 eV on Fe: Fe2, majority 1.00 × 5 and minority 0.35, 0.32, 0.28, 0.11, 0.10; Fe1, majority 1.00 × 4, 0.99 and minority 0.96, 0.17, 0.14, 0.04, 0.03.", "The electrons with a U may settle in several states, and this is the lowest that a search found in this cell. The orbitals with a U have less symmetry than the starting structure, and the atoms were free to follow.", "Its band edges weren't searched for again with spin–orbit coupling, so its gap with that may be too wide."]}, "run_times": {"relaxation_and_ground_state": ["The learned potential PET-OMat, first guess at the structure, which DFT may not use (11 atoms): 8 s on 4 vCPUs (AMD EPYC).", "Our DFT code, r²SCAN+U+rVV10 single point, 2 runs (11 atoms, spin-polarised): 1.8 min (16 k-points) and 2.1 min (24 k-points) on 4 vCPUs (Intel Xeon).", "Our DFT code, r²SCAN+U+rVV10 single point, 7 runs (spin-polarised, light settings): from 47 s (11 atoms, 36 k-points) to 3.5 min (11 atoms, 48 k-points) on 16 vCPUs (Intel Xeon), summing to 17 min.", "Our DFT code, r²SCAN+U+rVV10 search for the lowest filling of the orbitals, 4 runs (11 atoms, spin-polarised, light settings): from 5.1 min (8 k-points) to 7.8 min (5 k-points) on 4 vCPUs (Intel Xeon), summing to 26 min.", "Our DFT code, r²SCAN+U+rVV10 search for the lowest filling of the orbitals, 2 runs (22 atoms, 4 k-points, spin-polarised, light settings): 46 s to 10 min each on 16 vCPUs (Intel Xeon).", "Our DFT code, r²SCAN+U+rVV10 single point, 19 runs (11 atoms): from 15 s to 3.3 min (both of those: 24 k-points, spin-polarised, light settings) on 4 vCPUs, summing to 14 min.", "Our DFT code, r²SCAN+U+rVV10 single point, 32 runs (spin-polarised): from 13 s (11 atoms, 32 k-points, light settings) to 2.6 min (22 atoms, 12 k-points, light settings) on 16 vCPUs (Intel Xeon), summing to 18 min.", "Our DFT code, r²SCAN+U+rVV10 relaxation, 17 runs (spin-polarised): from 15 s (11 atoms, 40 k-points, 2 steps) to 10 min (11 atoms, 40 k-points, 19 steps) on 16 vCPUs (Intel Xeon), summing to 34 min.", "Our DFT code, r²SCAN+U+rVV10 relaxation, with its SCF unconverged (11 atoms, 80 k-points, spin-polarised): 9.6 min on 16 vCPUs (Intel Xeon).", "Our DFT code, r²SCAN+U+rVV10 relaxation (11 atoms, 80 k-points, spin-polarised, 2 steps): 11 min on 16 vCPUs (Intel Xeon).", "Our DFT code, r²SCAN+U+rVV10 relaxation, 7 runs (spin-polarised): from 42 s (11 atoms, 72 k-points, 2 steps) to 7.2 min (22 atoms, 36 k-points, 2 steps) on 16 vCPUs (Intel Xeon), summing to 15 min.", "Our DFT code, r²SCAN+U+rVV10 single point, 3 runs: from 22 s (11 atoms, 18 k-points, light settings) to 97 s (22 atoms, 9 k-points, spin-polarised) on 4 vCPUs (Intel Xeon), summing to 3.0 min.", "Our DFT code, r²SCAN+U+rVV10 single point, 26 runs (spin-polarised): from 11 s (11 atoms, 18 k-points, light settings) to 61 s (22 atoms, 12 k-points, light settings) on 16 vCPUs (Intel Xeon), summing to 10 min.", "Our DFT code, r²SCAN+U+rVV10 single point with band energies, 3 runs (22 atoms, spin-polarised): from 47 s (9 k-points, bands at 10 k-points) to 4.1 min (36 k-points, bands at 46 k-points) on 16 vCPUs (Intel Xeon), summing to 7.6 min.", "Our DFT code, r²SCAN+U+rVV10+SOC single point with band energies (22 atoms, 9 k-points, bands at 10 k-points): 19 min on 16 vCPUs (Intel Xeon).", "Together these used 44 vCPU-hours."]}}